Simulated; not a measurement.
{"formula": "Ni2PaTeO8", "space_group": "Cmmm", "property": "Bader charges", "method": {"name": "r²SCAN+U (U = 2.4 eV on Ni), with Bader's analysis of the density", "program": "our DFT code", "known_error": "In our tests on over 100 crystals, our DFT code's and VASP's mean charges of an element differed by 0.01 e in the median, and by about 0.3 e at most, in perchlorates, where our DFT code's match a calculation with all the electrons."}, "notes": ["Sites are numbered by element in the order of the structure's list, and are given only where an element's atoms differ by 0.05 e or more.", "A Bader charge is not an oxidation state: in a salt it's usually smaller, and in an alloy it also counts how the atoms share the space.", "Our own script averages the atoms' charges, and gives any maximum of the density on a bond between two like atoms of a non-metal or metalloid to those atoms.", "Electrons between the atoms, as in an electride, count as an atom's unless the density has a maximum there.", "The values leave out spin–orbit coupling.", "The remaining notes are on the crystal's structure and ground state.", "Few compounds of Pa have been made, so a missing competing phase is likelier than usual.", "r²SCAN+U can choose the wrong magnetic order, or give one to a crystal that really has none."], "caution": "The crystal's structure or ground state is in some doubt; see the notes after the results.", "values": {"mean_charges_e": {"Ni": 1.44, "Pa": 3.01, "Te": 3.45, "O": -1.17}, "charges_of_unlike_sites_e": {"O1": -1.11, "O2": -1.17, "O3": -1.2}, "mean_basin_volumes_Å3": {"Ni": 8.8, "Pa": 15.6, "Te": 8.5, "O": 12.2}}, "structure": {"cell": {"a": 6.439, "b": 6.448, "c": 6.714}, "sites": [["Ni", "4k", 0, 0, 0.2695], ["Pa", "2b", 0.5, 0, 0], ["Te", "2c", 0.5, 0, 0.5], ["O", "4g", 0.1873, 0, 0], ["O", "4h", 0.2051, 0, 0.5], ["O", "8n", 0, 0.3041, 0.2792]], "relaxed_in": "r²SCAN+U (U = 2.4 eV on Ni)", "starting_structure": "a calculated one from the Alexandria database"}, "ground_state": {"method": "r²SCAN+U", "program": "our DFT code", "energy_above_hull_meV_per_atom": 128, "magnetic_order": "ferromagnetic", "kind_of_order_is_decided_in_this_method": false}, "notes_on_the_results": {"notes": ["The remaining notes are on the crystal's structure and ground state.", "The magnetic order is undecided, since the lowest states are too close to rank with confidence.", "The ground state's Fermi level lies about 0.5 eV below a gap of about 2.1 eV, with 1 hole between them for every 12 atoms.", "The crystal comes out as a metal with its U, which suits insulators: a U favours moments, and an order of charges or orbitals that would open a gap can be missed."]}, "run_times": {"this_property": ["Our DFT code, r²SCAN+U single point with Bader charges (12 atoms, 784 k-points, spin-polarised): 62 s on 16 vCPUs (Intel Xeon)."]}}